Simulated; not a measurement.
{"formula": "Ni2S", "space_group": "Cmc2_1", "property": "band gap", "method": {"name": "HSE06, without phonons or spin–orbit coupling", "program": "dft", "known_error": "In our tests HSE06 closed several narrow gaps, of up to 0.3 eV, and an optical one of 0.75 eV. A zero can also be false where the real crystal has a lower symmetry."}, "notes": ["The calculation keeps the crystal's symmetry, so it could miss a gap that needs orbitals or charges to order, or atoms to pair."], "structure": {"cell": {"a": 3.279, "b": 11.65, "c": 4.057}, "sites": [["Ni", "4a", 0, 0.0638, 0], ["Ni", "4a", 0, 0.2803, 0.2151], ["S", "4a", 0, 0.1235, 0.5032]], "relaxed_in": "r²SCAN", "starting_structure": "a calculated one from the Alexandria database"}, "values": {"band_gap_eV": 0.0}, "ground_state": {"method": "r²SCAN", "program": "dft", "energy_above_hull_meV_per_atom": 71, "band_gap_eV": 0.0, "magnetic_order": "none"}, "run_times": {"this_property": ["HSE06 single point with band energies (6 atoms, 300 k-points, bands at 11 k-points): 30 s on 16 vCPUs (Intel Xeon).", "HSE06 single point (6 atoms, 300 k-points): 27 s on 16 vCPUs (Intel Xeon).", "Together these used 15 vCPU-minutes."]}}